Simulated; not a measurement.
{"formula": "Ga2(HPO3)3·4H2O", "space_group": "P2_1", "property": "Bader charges", "method": {"name": "r²SCAN, with Bader's analysis of the density", "program": "our DFT code", "known_error": "In our tests on over 100 crystals, our DFT code's and VASP's mean charges of an element differed by 0.01 e in the median, and by about 0.3 e at most, in perchlorates, where our DFT code's match a calculation with all the electrons."}, "notes": ["Sites are numbered by element in the order of the structure's list, and are given only where an element's atoms differ by 0.05 e or more.", "A Bader charge is not an oxidation state: in a salt it's usually smaller, and in an alloy it also counts how the atoms share the space.", "Our own script averages the atoms' charges, and gives any maximum of the density on a bond between two like atoms of a non-metal or metalloid to those atoms.", "The remaining notes are on the crystal's structure and ground state.", "The gap in r²SCAN is typically 20 to 30% too narrow, by our tests."], "structure": {"cell": {"a": 7.648, "b": 10.021, "c": 8.148, "beta": 110.85}, "sites": [["Ga", "2a", 0.0668, 0, 0.0237], ["Ga", "2a", 0.4131, 0.7708, 0.6217], ["H", "2a", 0.0426, 0.7337, 0.4554], ["H", "2a", 0.1055, 0.1603, 0.3684], ["H", "2a", 0.1235, 0.8228, 0.3363], ["H", "2a", 0.1594, 0.5922, 0.2949], ["H", "2a", 0.2337, 0.4513, 0.2478], ["H", "2a", 0.2576, 0.24, 0.5117], ["H", "2a", 0.2655, 0.0274, 0.6011], ["H", "2a", 0.2745, 0.9462, 0.7719], ["H", "2a", 0.3467, 0.6732, 0.0793], ["H", "2a", 0.3857, 0.3115, 0.9259], ["H", "2a", 0.4729, 0.4584, 0.7914], ["P", "2a", 0.2221, 0.7191, 0.9173], ["P", "2a", 0.2548, 0.2762, 1.0019], ["P", "2a", 0.4542, 0.9711, 0.3421], ["O", "2a", 0.0393, 0.6435, 0.8774], ["O", "2a", 0.0856, 0.3661, 0.919], ["O", "2a", 0.1281, 0.5134, 0.22], ["O", "2a", 0.1532, 0.7495, 0.4213], ["O", "2a", 0.1506, 0.1814, 0.4938], ["O", "2a", 0.1999, 0.8698, 0.931], ["O", "2a", 0.2151, 0.1297, 0.9554], ["O", "2a", 0.241, 0.9736, 0.2612], ["O", "2a", 0.3102, 0.6897, 0.7806], ["O", "2a", 0.3274, 0.9528, 0.6784], ["O", "2a", 0.3429, 0.304, 0.1997], ["O", "2a", 0.4655, 0.5964, 0.5526], ["O", "2a", 0.4841, 0.3462, 0.5427]], "relaxed_in": "r²SCAN", "starting_structure": "a measured one from the Crystallography Open Database"}, "values": {"mean_charges_e": {"Ga": 2.13, "H": 0.31, "P": 3.69, "O": -1.44}, "charges_of_unlike_sites_e": {"H1": 0.66, "H2": 0.63, "H3": 0.65, "H4": 0.65, "H5": 0.65, "H6": 0.63, "H7": 0.65, "H8": 0.65, "H9": -0.58, "H10": -0.6, "H11": -0.58, "O1": -1.53, "O2": -1.53, "O3": -1.27, "O4": -1.26, "O5": -1.24, "O6": -1.53, "O7": -1.52, "O8": -1.53, "O9": -1.53, "O10": -1.28, "O11": -1.52, "O12": -1.52, "O13": -1.51}, "mean_basin_volumes_Å3": {"Ga": 6.7, "H": 4.1, "P": 3.6, "O": 16.1}}, "ground_state": {"method": "r²SCAN", "program": "our DFT code", "energy_above_hull_meV_per_atom": 3, "magnetic_order": "none"}, "notes_on_the_results": {"notes": ["The basins leave out 4% of the cell, where the density is under 0.001 electrons per bohr³."]}, "run_times": {"this_property": ["Our DFT code, r²SCAN single point with Bader charges (58 atoms, 72 k-points): 44 s on 16 vCPUs (AMD EPYC)."]}}